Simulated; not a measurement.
{"step": "CH2NH2* → CH2NH* + H*", "face": "IrAl(110)", "about": "Part of a network of reactions for the thermal atomic layer deposition of IrAl on itself. The slab was cut from the crystal at rev-vdW-DF2's lattice (a = 3.006 Å), and is 6.5 Å thick, with its lowest 50% of atoms held and Al and Ir outermost. In rev-vdW-DF2 it had the lowest surface energy, by only 1 to 3%, of 8 endings of 5 low-index faces that aren't polar, each in its smallest cell, at chemical potentials midway between those of the film's equilibria with its two neighbouring solids. In rev-vdW-DF2's tests of this slab with Cl, CO and an adatom, a finer k-mesh than the energies' moved an energy of adsorption by up to 0.04 eV (2.2%), a wider cell (where the site was the same) by 0.02 eV (1.0%), and more held layers by 0.08 eV (4.1%), where the percentages are of those energies' mean size.", "method": "Plane-wave PAW DFT in our DFT code. rev-vdW-DF2 made the structures and vibrations, from starts that learned potentials proposed, and r²SCAN+rVV10, optB88-vdW and RPBE are single points on those structures. optB88-vdW is close kin to rev-vdW-DF2, so their agreement shows little, and RPBE has no dispersion, so it binds large fragments too weakly. A star marks what is adsorbed. Each fragment is alone in its cell on a clean face, where a film that grows is crowded and rough. Energies are electronic, with no zero-point energy unless they say so. The slab is Al32Ir32, with its lowest 32 atoms held, in a cell of 1.02 nm² by 22.5 Å, with a dipole correction. Its k-mesh is 2×2 shifted for structures and 3×3 for energies, which are extrapolated from a Gaussian smearing of 0.2 eV. Each energy had a search for lower electronic states. rev-vdW-DF2's also tested for a magnet, and the other methods have spin only where it found one. Wavenumbers are with the slab held still, so by the reduced mass the stretch of a bond to one of its atoms is too low, by up to about half where that atom is much the lighter. Reactants and products are each at their lowest found, and apart, from runs that aren't among those timed here. Atoms count as bonded within 1.22 times the sum of their covalent radii plus 0.1 Å, and hollows of different stacking aren't told apart.", "search": "The learned potential PET-MAD began 18 scans and 40 guesses with the bonds half made, and refined the lowest, which it also tried at 24 other places. Another learned potential climbed from 32 copies of the lowest tops. DFT tried 4 of the lowest paths, and a lower one may exist. Moves between sites and conformers are taken to be faster than the step. One calculator jumped between all these structures, which is the likely cause of any warning on its trajectory's energy.", "known_errors": ["Against 15 barriers of small molecules on Ru, Rh, Ir and NiAl, derived from measurements (three are those of functionals that match molecular beams, one of them RPBE), the mean absolute error was 0.41 eV (46% of the mean size) in rev-vdW-DF2, 0.50 (55%) in r²SCAN+rVV10, 0.35 (39%) in optB88-vdW and 0.16 (18%) in RPBE. On average rev-vdW-DF2 put the 7 from the gas 0.56 eV (77%) too low, the 5 splittings on the surface 0.29 eV (31%) too low and the 3 recombinations 0.28 eV (22%) too high. In rev-vdW-DF2, 29 differences between them of over 0.2 eV (0.87 on average) were 58% off, and 86% had the right sign. So rev-vdW-DF2 missed our pass mark (0.2 eV and 25%, with differences under 50% off and 85% right in sign). RPBE met it. Trends between faces are barely tested. No measured case had a halogen, a precursor or a large ligand, or was on Mo or a silicide.", "A random 162 steps were searched again on PET-MAD alone, about three times as hard and from another seed. In rev-vdW-DF2 its top was over 0.1 eV lower (about 14% of a typical barrier) in 24, and that much higher in 11. Only 10 of the lower ones were converged saddles that lead to the products, and those were at most 0.5 eV lower.", "As a test of the program alone, VASP made r²SCAN+rVV10 single points on the same structures for 1099 steps of smaller fragments without spin. Its barriers differed from our DFT code's by a mean 0.004 eV (0.6% of their mean size), and by at most 0.03."], "outcome": "The top is a saddle that was converged on DFT's forces, with a negative curvature along its mode. DFT relaxations from its two sides gave the structures before and after it. Those could stop at 0.05 eV/Å, so either may be a shelf and no true minimum.", "top_above_the_reactants_eV": {"rev-vdW-DF2": 0.97, "r²SCAN+rVV10": 1.02, "optB88-vdW": 1.0, "RPBE": 1.07, "range": "0.10 eV, 10% of their mean size (0.05 eV without RPBE)"}, "reaction_energy_eV": {"rev-vdW-DF2": -0.23, "r²SCAN+rVV10": -0.3, "optB88-vdW": -0.17, "RPBE": -0.05, "range": "0.25 eV, 133% of their mean size (0.13 eV without RPBE)", "signs": "agree"}, "rates": {"about": "By transition-state theory, at kT/h over the highest in free energy of the top and the two sides, with no tunnelling, diffusion or count of equivalent paths. Where two fragments meet, a constant is per site, and is to be multiplied by both coverages. The adsorbate's atoms vibrate harmonically on a rigid slab, with imaginary modes and those under 50 cm⁻¹ raised to that, which understates the entropy of what is loosely bound.", "°C": [200, 300, 400], "forward": {"rev-vdW-DF2_zero_point_change_to_the_top_eV": -0.24, "rev-vdW-DF2_prefactor_over_the_top_at_300_°C_per_s": "3.6e+12", "log10_rate_constant_per_s": {"rev-vdW-DF2": [4.8, 6.2, 7.2], "r²SCAN+rVV10": [4.2, 5.7, 6.8], "optB88-vdW": [4.4, 5.9, 7.0], "RPBE": [3.7, 5.3, 6.5], "range": [1.1, 0.9, 0.7], "range_without_RPBE": [0.6, 0.5, 0.4]}}, "backward": {"rev-vdW-DF2_zero_point_change_to_the_top_eV": -0.09, "rev-vdW-DF2_prefactor_over_the_top_at_300_°C_per_s": "5.8e+12", "log10_rate_constant_per_s": {"rev-vdW-DF2": [0.9, 3.0, 4.5], "r²SCAN+rVV10": [-0.5, 1.9, 3.5], "optB88-vdW": [1.1, 3.2, 4.7], "RPBE": [1.8, 3.8, 5.1], "range": [2.3, 1.9, 1.6], "range_without_RPBE": [1.6, 1.3, 1.2]}}}, "in_rev-vdW-DF2": {"apart": {"CH2NH2*": "C to 1 Ir; N to 1 Al", "CH2NH*": "C to 1 Ir; N to 1 Al and 1 Ir", "H*": "H to 1 Ir"}, "along_the_path": {"before": {"eV_against_the_top_on_the_structures_mesh": -0.96, "parting_N4–H6_Å": 1.03, "bonded": "C to 1 Ir; N to 1 Al"}, "top": {"eV_against_the_top_on_the_structures_mesh": 0.0, "parting_N4–H6_Å": 1.58, "bonded": "C to 1 Ir; N to 1 Al; H to 1 Ir"}, "after": {"eV_against_the_top_on_the_structures_mesh": -0.82, "parting_N4–H6_Å": 2.68, "bonded": "C to 1 Al and 1 Ir; N to 1 Al and 1 Ir; H to 1 Ir"}}, "at_the_top": {"bonds_to_the_slab_Å": {"C1–Ir(s)": [2.17], "N4–Al(s)": [1.9], "H6–Ir(s)": [1.77]}, "own_bonds_Å": {"C1–H2": 1.11, "C1–H3": 1.1, "C1–N4": 1.45, "N4–H5": 1.02}, "bader_charge_e": -0.68, "bader_charges_e": {"C1": 0.15, "H2": 0.04, "H3": -0.0, "N4": -1.25, "H5": 0.37, "H6": 0.02}, "work_function_eV": {"clean": 5.22, "with_it": 4.73}, "d_band_centre_of_the_bonded_atoms_when_clean_eV": -1.69, "largest_move_of_a_slab_atom_Å": 0.27, "wavenumbers_cm-1": "714i 161 234 292 423 499 525 611 819 995 1036 1085 1125 1217 1407 2885 2925 3387", "structure_Å": "C1 0.00 0.00 1.88; H2 0.39 -0.94 2.32; H3 0.47 0.85 2.41; N4 -1.44 0.04 1.92; H5 -1.89 0.17 2.83; H6 -1.93 1.34 1.16; Ir(s) 0.71 -0.38 -0.14; Al(s) -2.02 -0.54 0.20; Ir(s) -2.74 2.07 -0.23"}}, "run_times": ["a search for a fragment's poses with the learned potential PET-MAD (70 atoms): 101 s on 16 vCPUs (Intel Xeon).", "a search for a step's saddles with the learned potential PET-MAD (70 atoms): 464 s on 16 vCPUs (AMD EPYC).", "rev-vdW-DF2 search for a saddle and its ends in our DFT code, with the learned potential PET-MAD choosing the steps, 2 runs (70 atoms): 629 to 3,950 s each on 16 vCPUs (Intel Xeon).", "rev-vdW-DF2 relaxation of a slab in our DFT code (64 atoms): 18 s on 16 vCPUs (AMD EPYC).", "rev-vdW-DF2 single point on a slab in our DFT code, with a search for lower electronic states, 3 runs (64 to 70 atoms): 18 to 173 s each on 16 vCPUs (AMD EPYC).", "r²SCAN+rVV10 single point on a slab in our DFT code, with a search for lower electronic states, 2 runs (64 to 70 atoms): 67 to 181 s each on 16 vCPUs (AMD EPYC, Intel Xeon).", "optB88-vdW single point on a slab in our DFT code, with a search for lower electronic states, 2 runs (64 to 70 atoms): 24 to 45 s each on 16 vCPUs (AMD EPYC).", "RPBE single point on a slab in our DFT code, with a search for lower electronic states, 2 runs (64 to 70 atoms): 18 to 33 s each on 16 vCPUs (AMD EPYC).", "searches for saddles and their ends with a learned potential, and not DFT (70 atoms): 17 s on one shared H100.", "rev-vdW-DF2 force constants of an adsorbate by finite differences in our DFT code (70 atoms): 857 s on 16 vCPUs (Intel Xeon)."]}